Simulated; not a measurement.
{"material": "amorphous Sn₅₃In₂₈Hf₁₉ oxide", "family": "amorphous oxide semiconductors", "design": {"base": "Sn", "second": "Hf", "second_percent": 19, "third": "In", "third_percent": 28, "fourth": null, "fourth_percent": 0}, "nominal_atomic_percent": {"Hf": 6.64, "In": 9.79, "O": 65.03, "Sn": 18.53}, "method": "One cell of this glass, which learned potentials quenched from the melt and DFT then relaxed. One cell's values scatter about the glass's. Springs kept the hot anions from pairing. So fast a quench leaves more disorder than a real glass has, and the composition may really crystallise or unmix. VASP then calculated the cells in r²SCAN+rVV10 at one k-point, without spin. A cell counts as relaxed if no force is over 0.15 eV/Å. A learned potential proposes how the ions follow a strain or a field, and directions in which it slides are pinned. That can leave one cell's modulus a fifth too high. The moduli are Voigt's averages, an upper bound. Neighbours are counted within 1.32 times the cation's usual distance to its three nearest anions, and their means are over the cations. The mean bond length averages each kind of bond's median. The formation energy is from the elements' crystals and molecules, whose runs had their own cutoff and k-meshes, with no correction. The electrons' responses are plain r²SCAN's. ε∞ is from our DFT code, by perturbation theory on a 3×3×3 mesh, with the cells as VASP had relaxed them. The ions' part of κ is VASP's, with Born charges from a finite field at one k-point. The spectrum is VASP's, of independent electrons on a 3×3×3 mesh, with the empty bands raised by HSE06's shift. Tauc's line is fitted where α is 30,000 to 200,000 per cm, and no gap is given where it ends well below the cells' lowest transitions. The index is at 633 nm, from our DFT code's ε∞, with that spectrum's dispersion.", "check_against_measurements": {"summary": "Against measurements on dense films and bulk glasses of oxides and oxynitrides, this method's mean error, and its root-mean-square error in a change, were: density 1% low and 5% (45 cases); Young's modulus 18% low and 21% (29 cases); index 1% high and 3% (34 cases); dielectric constant κ 3% low and 37% (76 cases); Tauc gap 13% low and 23% (31 cases, and 1 with no value). Over amorphous materials of all sorts, they were 1% high and 2% for 50 bond lengths, and 1% high and 13% for 53 coordination numbers. No formation energy or thermal conductivity was compared. Those cases had ε∞ from VASP's finite field at one k-point, so the index and κ with our DFT code's ε∞ haven't been compared with measurements.", "properties": {"density": {"bar": "met", "least_change_taken_as_resolved": "12%"}, "Young's modulus": {"bar": "missed, with an error in a change of 21% (23% among films), against a bar of 11% and 64% for predicting no change", "least_change_taken_as_resolved": "26%"}, "refractive index": {"bar": "missed, with an error in a change of 4.1% among films, against a bar of 3.5% and 19% for predicting no change", "least_change_taken_as_resolved": "7%"}, "dielectric constant κ": {"bar": "missed, with an error in a change of 37% (45% among films), against a bar of 15% and 90% for predicting no change", "least_change_taken_as_resolved": "57%"}, "mean bond length": {"bar": "missed, with an error in a change of 2.7% among films, against a bar of 2% and 22% for predicting no change", "least_change_taken_as_resolved": "4%"}, "mean coordination number": {"bar": "missed, with an error in a change of 13% (15% among films), against a bar of 10% and 69% for predicting no change", "least_change_taken_as_resolved": "17%"}}}, "atoms_in_the_cell": {"Hf": 6, "In": 10, "O": 65, "Sn": 19}, "density_g_per_cm3": 7.03, "youngs_modulus_gpa": 115.696, "mean_coordination": 5.8, "mean_bond_length_angstrom": 2.094, "formation_energy_ev_per_atom": -2.096, "static_dielectric_constant": 14.653, "refractive_index": 2.093, "bulk_modulus_gpa": 109.634, "shear_modulus_gpa": 43.688, "electronic_dielectric_constant": 4.207, "hse06_gap_between_levels_at_gamma_ev": 2.836, "failures": [], "structure_from_the_learned_potential": {"cubic_cell_side_angstrom": 10.934, "positions_angstrom": {"Hf": [[0.916, 0.006, 8.556], [7.695, 7.835, 2.298], [10.505, 7.149, 7.642], [5.045, 10.581, 2.49], [3.01, 8.91, 9.83], [0.703, 4.451, 5.694]], "In": [[1.686, 8.522, 5.915], [6.978, 8.15, 7.511], [10.032, 1.955, 10.863], [10.456, 9.031, 0.061], [4.122, 6.077, 7.934], [6.145, 5.228, 10.441], [6.907, 0.06, 5.417], [6.473, 8.463, 10.566], [4.896, 6.01, 2.532], [6.304, 1.963, 10.557]], "O": [[10.348, 5.003, 7.702], [5.864, 6.965, 8.97], [1.228, 0.817, 4.07], [3.434, 7.458, 6.454], [9.619, 2.942, 9.05], [8.762, 7.666, 4.126], [6.216, 3.658, 0.967], [0.552, 9.43, 2.024], [3.939, 7.67, 3.434], [6.723, 3.585, 4.19], [1.822, 3.919, 7.257], [10.857, 9.694, 5.312], [7.908, 8.95, 9.17], [10.331, 2.826, 5.802], [3.375, 7.79, 0.609], [6.749, 6.352, 3.428], [10.183, 3.973, 0.832], [3.123, 9.92, 5.183], [2.28, 3.147, 4.867], [10.551, 0.897, 1.634], [0.584, 8.956, 7.736], [8.93, 0.819, 4.673], [0.767, 6.482, 6.178], [0.986, 1.792, 9.624], [4.06, 5.076, 9.935], [1.526, 0.9, 6.696], [2.113, 2.262, 1.62], [4.59, 1.274, 6.502], [4.673, 4.508, 6.785], [0.902, 4.952, 10.09], [1.394, 9.886, 10.403], [6.833, 0.627, 8.932], [9.048, 2.74, 3.13], [8.683, 8.117, 0.586], [8.127, 1.362, 0.63], [6.198, 6.749, 0.96], [9.313, 4.923, 4.671], [4.21, 1.278, 3.655], [5.458, 9.624, 6.946], [8.807, 9.734, 2.72], [4.697, 1.953, 9.028], [6.772, 0.906, 3.261], [7.614, 4.481, 6.53], [7.174, 1.903, 6.477], [3.06, 10.084, 2.075], [9.98, 10.756, 9.842], [6.718, 3.638, 8.995], [6.302, 9.279, 1.593], [0.864, 7.022, 0.859], [8.677, 6.974, 6.903], [8.101, 9.837, 6.649], [10.423, 7.326, 9.611], [6.124, 7.158, 5.891], [1.112, 7.724, 3.891], [10.118, 0.605, 7.505], [2.916, 10.369, 8.371], [2.57, 7.14, 9.052], [4.878, 9.698, 9.9], [0.739, 4.622, 3.538], [5.851, 9.664, 4.204], [9.2, 6.171, 1.928], [5.195, 1.206, 1.253], [4.388, 4.082, 3.187], [8.333, 5.529, 9.972], [2.856, 5.46, 1.795]], "Sn": [[2.972, 1.132, 5.253], [2.235, 8.052, 2.267], [8.528, 10.703, 8.405], [8.482, 4.429, 8.324], [8.669, 0.812, 2.512], [8.352, 2.97, 5.125], [4.838, 0.076, 8.273], [2.447, 3.709, 2.911], [10.331, 8.795, 3.672], [7.747, 6.154, 5.184], [10.064, 5.929, 0.08], [9.835, 4.486, 2.737], [5.566, 2.925, 7.376], [1.499, 0.443, 2.133], [10.735, 0.777, 5.595], [4.649, 8.499, 5.284], [2.482, 5.971, 10.8], [0.649, 3.536, 8.727], [5.721, 2.664, 2.737]]}}, "structure_relaxed_by_dft": {"cubic_cell_side_angstrom": 10.921, "positions_angstrom": {"Hf": [[0.909, 0.043, 8.536], [7.697, 7.812, 2.297], [10.515, 7.161, 7.649], [5.059, 10.534, 2.48], [2.961, 8.895, 9.788], [0.692, 4.463, 5.684]], "In": [[1.69, 8.523, 5.905], [6.971, 8.147, 7.519], [10.005, 1.983, 10.842], [10.426, 9.073, 0.069], [4.075, 6.048, 7.925], [6.122, 5.219, 10.43], [6.909, 0.048, 5.41], [6.419, 8.432, 10.542], [4.918, 5.965, 2.55], [6.271, 1.961, 10.551]], "O": [[10.338, 5.009, 7.689], [5.84, 6.944, 8.957], [1.234, 0.809, 4.042], [3.429, 7.453, 6.454], [9.597, 2.932, 9.012], [8.744, 7.686, 4.145], [6.188, 3.654, 0.989], [0.558, 9.42, 2.02], [3.959, 7.651, 3.417], [6.697, 3.529, 4.212], [1.84, 3.966, 7.252], [10.852, 9.683, 5.296], [7.889, 8.966, 9.189], [10.325, 2.822, 5.796], [3.365, 7.782, 0.577], [6.77, 6.322, 3.439], [10.105, 3.999, 0.818], [3.134, 9.912, 5.168], [2.264, 3.144, 4.863], [10.542, 0.912, 1.619], [0.589, 8.97, 7.743], [8.924, 0.791, 4.651], [0.76, 6.494, 6.156], [0.983, 1.817, 9.616], [4.039, 5.057, 9.927], [1.526, 0.917, 6.685], [2.136, 2.262, 1.607], [4.596, 1.275, 6.484], [4.696, 4.511, 6.768], [0.876, 4.942, 10.103], [1.393, 9.927, 10.41], [6.804, 0.632, 8.923], [9.031, 2.73, 3.136], [8.721, 8.024, 0.575], [8.106, 1.364, 0.625], [6.211, 6.73, 0.978], [9.321, 4.916, 4.682], [4.226, 1.255, 3.654], [5.458, 9.622, 6.93], [8.821, 9.702, 2.664], [4.669, 1.955, 9.017], [6.765, 0.87, 3.242], [7.621, 4.481, 6.526], [7.197, 1.888, 6.494], [3.069, 10.06, 2.078], [9.97, 10.773, 9.817], [6.71, 3.632, 8.99], [6.325, 9.268, 1.56], [0.868, 6.998, 0.894], [8.674, 6.977, 6.923], [8.1, 9.817, 6.648], [10.442, 7.35, 9.614], [6.126, 7.153, 5.893], [1.132, 7.71, 3.88], [10.105, 0.601, 7.476], [2.9, 10.352, 8.333], [2.517, 7.106, 9.025], [4.836, 9.669, 9.87], [0.739, 4.618, 3.531], [5.882, 9.615, 4.187], [9.189, 6.171, 1.994], [5.176, 1.176, 1.24], [4.383, 4.055, 3.226], [8.308, 5.548, 9.961], [2.869, 5.437, 1.793]], "Sn": [[2.974, 1.135, 5.24], [2.248, 8.035, 2.256], [8.507, 10.712, 8.392], [8.474, 4.438, 8.327], [8.663, 0.801, 2.5], [8.346, 2.966, 5.131], [4.817, 0.076, 8.261], [2.448, 3.706, 2.904], [10.336, 8.774, 3.659], [7.761, 6.164, 5.201], [10.002, 6.003, 0.117], [9.825, 4.469, 2.738], [5.568, 2.914, 7.362], [1.506, 0.441, 2.097], [10.73, 0.781, 5.567], [4.652, 8.478, 5.276], [2.46, 5.951, 10.791], [0.65, 3.559, 8.713], [5.698, 2.628, 2.744]]}}, "run_times": ["r²SCAN response to a field in our DFT code, 4 runs (100 to 103 atoms): 33 to 51 s each on one H100."]}